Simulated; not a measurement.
{"formula": "ScCo5", "space_group": "F-43m", "property": "electric field gradients and quadrupole couplings", "method": {"name": "r²SCAN", "program": "dft", "known_error": "In our tests on 74 crystals, none a known magnet or with a U, 83 quadrupole couplings lay typically 10% from the measured ones, but small ones can be far off, and in four salts with nearly degenerate d orbitals Fe's Mössbauer splittings were mostly 1.6 to 3 times too large."}, "notes": ["The gradients are for atoms at rest. Vzz is the tensor's principal value of largest size. A coupling is the size of eQVzz/h, for the isotope's tabulated quadrupole moment Q (Stone, IAEA, INDC(NDS)-0833, 2021). A site's number counts its element's sites in the structure's order.", "The gradients are those of the magnetic state, whose order, uneven filling of the orbitals or slight distortion can give a site a gradient or an asymmetry that the structure's symmetry forbids. Where it makes a site's atoms differ, the largest is given. An NQR line leaves out the hyperfine field of that order, which would split it.", "The remaining notes are on the crystal's structure and ground state.", "r²SCAN puts the magnetic metals Cr, Fe and Co too low in energy beside many of their compounds, so one that has been made can seem unstable, most of all where that element is among its competing phases.", "r²SCAN can give a metal moments that are too large, or that the real one lacks, and can choose the wrong order."], "structure": {"cell": {"a": 6.699}, "sites": [["Sc", "4a", 0, 0, 0], ["Co", "4c", 0.25, 0.25, 0.25], ["Co", "16e", 0.6251, 0.6251, 0.6251]], "relaxed_in": "r²SCAN", "starting_structure": "a calculated one from the Alexandria database"}, "values": {"sites": {"Sc": {"Vzz_1e21_V_per_m2": 0.0}, "Co1": {"Vzz_1e21_V_per_m2": 0.0}, "Co2": {"Vzz_1e21_V_per_m2": -5.67, "asymmetry": 0.0, "Vzz_axis": "along ⟨111⟩", "isotope": "59Co", "quadrupole_coupling_size_MHz": 57.6, "highest_NQR_line_MHz": 12.3}}}, "ground_state": {"method": "r²SCAN", "program": "dft", "energy_above_hull_meV_per_atom": 46, "magnetic_order": "ferromagnetic"}, "notes_on_the_results": {"notes": ["By Löwdin's projections, Co2's d orbitals hold 7.78 electrons, and dxy + dx²−y² − (dxz + dyz)/2 − dz² is +0.02, with z along the axis of Vzz. These counts move charge from anions to cations, so they compare only between sites with like neighbours, and to about 0.03 electron. A positive imbalance makes Vzz more positive, but uneven p orbitals, which aren't counted, often outweigh it."]}, "run_times": {"this_property": ["r²SCAN single point with electric field gradients, 2 runs (6 atoms, spin-polarised): 86 s (14×14×14 k-mesh) and 2.2 min (17×17×17 k-mesh) on 4 vCPUs (Intel Xeon).", "r²SCAN single point (6 atoms, 11×11×11 k-mesh, spin-polarised): 57 s on 4 vCPUs (Intel Xeon).", "Together these used 18 vCPU-minutes."]}}